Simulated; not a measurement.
{"formula": "Rb2MnNp2S6", "space_group": "C2/m", "property": "Mössbauer parameters", "of": {"nucleus": "237Np"}, "method": {"name": "r²SCAN+rVV10", "program": "dft", "known_error": "In our tests its isomer shifts missed 6 measured ones by 6 mm/s on average, of a range of 92."}, "notes": ["The parameters are for atoms at rest. They are calculated with harder PAW data than usual. Velocities are for the γ ray of 59.54 keV. The coupling is eQVzz, for the ground level's tabulated quadrupole moment Q of +3886 mb (Stone, IAEA, INDC(NDS)-0833, 2021).", "The isomer shift is against NpAl₂, from the density at the nucleus by a straight line that is fitted to the measured shifts of 6 sites. So few sites, of which only one is in a metal, make the known error itself unsure. The one of Np(VI) was missed by 16 mm/s when it was left out of the fit. We haven't compared this nucleus's calculated couplings with measured ones.", "Spin–orbit coupling is left out, which can move the gradients at and beside Np. In our tests it moved some heavy elements' by next to nothing, and Bi's in Bi₂Se₃ by over half.", "The gradients are those of the magnetic state, whose order, uneven filling of the orbitals or slight distortion can give a site a gradient or an asymmetry that the structure's symmetry forbids.", "The remaining notes are on the crystal's structure and ground state.", "A partly filled 5f shell has several states in r²SCAN, and a calculation can end in one that is up to 0.1 eV per atom above the lowest, with another gap and another ranking of the magnetic orders.", "The ground state's moments on neptunium are the spins alone, without the orbital moments that spin–orbit coupling brings. The real moments on neptunium, and their order, may be quite different, or they may vanish.", "r²SCAN puts the filled 5f levels of neptunium too high and the empty ones too low, so the real gap may be much wider than r²SCAN's.", "With spin–orbit coupling a gap in r²SCAN+rVV10 is usually too narrow, so it needn't be nearer the real one than the gap without.", "r²SCAN+rVV10 can choose the wrong magnetic order, or give one to a crystal that really has none."], "values": {"sites": {"Np": {"isomer_shift_mm_per_s": -5, "quadrupole_coupling_mm_per_s": null}}}, "structure": {"cell": {"a": 6.809, "b": 11.775, "c": 8.071, "beta": 105.98}, "sites": [["Rb", "4g", 0, 0.1642, 0], ["Mn", "2c", 0, 0, 0.5], ["Np", "4h", 0, 0.3337, 0.5], ["S", "4i", 0.2644, 0, 0.316], ["S", "8j", 0.2265, 0.1656, 0.6867]], "relaxed_in": "r²SCAN+rVV10", "starting_structure": "a calculated one from the Alexandria database"}, "ground_state": {"method": "r²SCAN+rVV10", "program": "dft", "energy_above_hull_meV_per_atom": 34, "magnetic_order": "antiferromagnetic"}, "notes_on_the_results": {"notes": ["At Np the calculation gives a quadrupole coupling eQVzz of +29.97 mm/s, from Vzz = +15.3 at 55° to its shortest bond (to S) and η = 0.08, with Vzz in 10²¹ V/m².", "No quadrupole coupling is given as a value, since the f shell may be partly filled, and this calculation can't be relied on for which of its orbitals are filled.", "No hyperfine field is given, since at Np it usually comes mostly from the 5f electrons' orbital moment, which needs spin–orbit coupling."]}, "run_times": {"this_property": ["r²SCAN+rVV10 single point with electric field gradients (22 atoms, 72 k-points, spin-polarised, 800 eV cutoff): 30 min on 32 vCPUs (Intel Xeon)."]}}